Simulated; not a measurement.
{"formula": "BaLa2NiO5", "space_group": "Immm", "property": "surface energy and band edges", "of": {"face": "(0 1 0)", "termination": "2 O, with BaLa2NiO at 1.46 Å beneath it as cut"}, "method": {"name": "r²SCAN+U (U = 2.4 eV on Ni) on a slab, with HSE06 for the band edges that are marked so", "program": "dft", "known_error": "Magnets with a gap are untested, and on ten faces of other crystals ionisation energies were on average 0.8 eV too low in r²SCAN and 0.4 eV off in HSE06, and up to 1.7 and 1.1 too low. No slab in those tests had a U."}, "notes": ["The slab was started in the crystal's magnetic order, and no other was tried at the face.", "The moments are sizes, for each element's outermost atoms, however deep those lie. Each is within a sphere whose radius is about 0.4 of its atom's shortest bond, so a change in that bond at the face changes the value by that alone.", "The cut parts a slightly buckled plane of atoms, and a face that ends in the whole plane can have very different values.", "The cut breaks 21.7 Ba–O (3.00 to 3.02 Å) and 8.7 La–O (2.42 Å) bonds per nm², for the two new faces together.", "With a U, the d or f electrons at a face may have several states, and no other was sought.", "The slab is bare and stoichiometric. A learned potential (PET-OMat) chose its cut and starting positions, from which r²SCAN+U relaxed it, with its middle held. A reconstruction may have been missed.", "The remaining notes are on the crystal's structure and ground state.", "In our tests on oxides of divalent Mn or Ni, the gap in r²SCAN with a U was mostly too narrow, by up to 1.8 eV.", "r²SCAN+U can choose the wrong magnetic order, or give one to a crystal that really has none."], "caution": "Some of these results are doubtful; see the notes after them.", "structure": {"cell": {"a": 3.888, "b": 6.038, "c": 11.851}, "sites": [["Ba", "2a", 0, 0, 0], ["La", "4j", 0.5, 0, 0.2979], ["Ni", "2c", 0.5, 0.5, 0], ["O", "2d", 0.5, 0, 0.5], ["O", "8l", 0, 0.2422, 0.3584]], "relaxed_in": "r²SCAN+U (U = 2.4 eV on Ni)", "starting_structure": "a calculated one from the Open Quantum Materials Database", "slab": {"atoms": 108, "thickness_A": 18.1, "surface_cell": {"a": 7.78, "b": 11.85, "gamma": 90.0}}}, "values": {"surface_energy_J_per_m2": 0.7, "ionisation_energy_eV": 5.17, "electron_affinity_eV": 2.58, "ionisation_energy_hse06_eV": 5.79, "electron_affinity_hse06_eV": 2.27, "gap_at_face_eV": 2.59, "tensile_surface_stress_averaged_over_directions_N_per_m": 0.9, "outer_atoms_move_out_from_slab_middle_A": {"O": -0.62}, "moment_within_spheres_of_topmost_atoms_μB": {"Ni": 1.56}, "their_moment_within_spheres_in_the_crystal_μB": {"Ni": 1.62}}, "ground_state": {"method": "r²SCAN+U", "program": "dft", "energy_above_hull_meV_per_atom": 0, "magnetic_order": "antiferromagnetic"}, "notes_on_the_results": {"notes": ["Relaxing moves O atoms by up to 2.0 Å, so the values are of a face that has rearranged, and may no longer end as it was cut."]}, "run_times": {"this_property": ["The learned potential PET-OMat, first guess at the structure, which DFT may not use (18 atoms): 9 s on 4 vCPUs (AMD EPYC).", "The learned potential PET-OMat, screening and relaxations of candidate slabs, 5 runs: from 8 s (at most 96 atoms) to 3.8 min (at most 96 atoms, 12 faces) on 16 vCPUs, summing to 10 min.", "r²SCAN+U relaxation in a fixed cell, 6 runs (spin-polarised, cell with vacuum): from 83 s (36 atoms, 9 k-points, 7 steps) to 11 min (162 atoms, 4 k-points, 8 steps) on 16 vCPUs (Intel Xeon), summing to 27 min.", "r²SCAN+U single point, 9 runs (spin-polarised, cell with vacuum): from 17 s (36 atoms, 4 k-points) to 4.9 min (162 atoms, 4 k-points) on 16 vCPUs (Intel Xeon), summing to 15 min.", "r²SCAN+U single point, 3 runs (18 atoms, spin-polarised): from 21 s (52 k-points) to 33 s (45 k-points) on 4 vCPUs (Intel Xeon), summing to 81 s.", "r²SCAN+U single point with band energies, 3 runs (spin-polarised, cell with vacuum): from 3.1 min (54 atoms, 9 k-points, bands at 20 k-points) to 10 min (162 atoms, 4 k-points, bands at 12 k-points) on 16 vCPUs, summing to 16 min.", "r²SCAN+U single point with band energies (18 atoms, 3×3×3 k-mesh, bands at 1 k-point, spin-polarised): 9 s on 4 vCPUs (Intel Xeon).", "HSE06 single point with band energies (18 atoms, 3×3×3 k-mesh, bands at 3 k-points, spin-polarised): 28 s on 16 vCPUs (AMD EPYC).", "HSE06 single point, 3 runs (spin-polarised, cell with vacuum): from 2.6 min (36 atoms, 4 k-points) to 12 min (72 atoms, 4 k-points) on 16 vCPUs (Intel Xeon), summing to 25 min.", "Together these used 25 vCPU-hours.", "These runs were for 3 cuts of its faces together."]}}